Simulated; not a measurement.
{"formula": "YZr4O9", "space_group": "P1", "property": "electronic permittivity and Born charges", "method": {"name": "HSE06 perturbation theory, with the ions held, on the structure from r²SCAN, in its magnetic order", "program": "dft", "known_error": "In our tests of HSE06 on 15 magnetic insulators, beside four in which it gave no value or didn't finish, the electronic permittivity was typically 6% from the measured one, and no crystal's mean error was much over 10%, except in two compounds of Eu, whose values were 20 and 51% too high, but no tested crystal had a moment on a 4d or 5d metal."}, "notes": ["The indices and the reflectance, at normal incidence, hold well below the gap and above the vibrations, and the polarisability is by Clausius and Mossotti's relation. A single permittivity is a mean over directions, and the single index and the reflectance follow from the mean electronic permittivity. The principal indices are listed lowest first, and the birefringence is their spread.", "Tensors have x along a and y in the plane of a and b, and a Born tensor is that of the atom at its site's listed position, with a row for each direction of the field. An element's sites are numbered in the structure's order.", "The structure's stability wasn't tested in HSE06.", "The remaining notes are on the crystal's structure and ground state.", "r²SCAN can choose the wrong magnetic order, or give one to a crystal that really has none."], "caution": "Some of these results are doubtful; see the notes after them.", "values": {"electronic_permittivity": 6.2, "refractive_index": 2.49, "principal_refractive_indices": [2.185, 2.293, 2.927], "birefringence": 0.742, "reflectance_below_the_gap": 0.182, "electronic_polarisability_Å3_per_formula_unit": 26.0, "electronic_permittivity_tensor": [[6.94, -0.84, 1.56], [-0.84, 5.67, -0.83], [1.56, -0.83, 5.98]], "born_charges_e": [{"site": "Y", "mean": 4.13, "tensor": [[3.77, -0.7, 0.3], [-0.29, 4.1, 0.12], [0.07, 0.12, 4.52]]}, {"site": "Zr1", "mean": 3.83, "tensor": [[3.73, 0.71, -0.34], [0.15, 3.7, -0.39], [-0.43, -0.06, 4.05]]}, {"site": "Zr2", "mean": 5.01, "tensor": [[5.13, 0.04, -0.57], [0.19, 5.78, 0.58], [0.15, 0.09, 4.12]]}, {"site": "Zr3", "mean": 4.33, "tensor": [[4.93, -0.38, 0.01], [-0.1, 4.66, 0.18], [0.74, 0.02, 3.38]]}, {"site": "Zr4", "mean": 5.73, "tensor": [[6.12, 0.18, 1.19], [0.07, 4.64, -0.61], [0.37, -0.46, 6.42]]}, {"site": "O1", "mean": -2.61, "tensor": [[-4.29, -0.53, 1.37], [0.31, -2.32, -0.64], [-0.88, -0.37, -1.22]]}, {"site": "O2", "mean": -1.7, "tensor": [[-1.22, -0.14, 0.83], [0.09, -2.16, -0.95], [1.19, -0.8, -1.72]]}, {"site": "O3", "mean": -2.59, "tensor": [[-1.38, 0.26, -0.35], [-0.76, -2.84, -0.08], [0.41, 0.31, -3.55]]}, {"site": "O4", "mean": -2.57, "tensor": [[-2.28, 0.57, -0.11], [0.06, -2.74, 0.48], [0.28, 0.63, -2.71]]}, {"site": "O5", "mean": -1.93, "tensor": [[-1.65, -0.59, 1.1], [-0.88, -2.7, -0.38], [0.88, -0.16, -1.44]]}, {"site": "O6", "mean": -2.88, "tensor": [[-2.16, -0.7, -1.22], [-0.25, -2.4, 0.47], [-0.01, -0.34, -4.08]]}, {"site": "O7", "mean": -2.74, "tensor": [[-3.64, -0.55, -0.32], [0.75, -2.61, -0.24], [-1.02, -0.55, -1.96]]}, {"site": "O8", "mean": -2.91, "tensor": [[-3.26, 0.99, 0.04], [0.14, -2.74, 0.59], [0.08, 0.7, -2.74]]}, {"site": "O9", "mean": -3.09, "tensor": [[-3.82, 0.85, -1.93], [0.53, -2.37, 0.88], [-1.85, 0.88, -3.07]]}]}, "structure": {"cell": {"a": 5.193, "b": 6.144, "c": 6.252, "alpha": 80.55, "beta": 69.04, "gamma": 67.4}, "sites": [["Y", "1a", 0, 0, 0], ["Zr", "1a", 0.2536, 0.4237, 0.2126], ["Zr", "1a", 0.3607, 0.8475, 0.4292], ["Zr", "1a", 0.6423, 0.2449, 0.5503], ["Zr", "1a", 0.7587, 0.6566, 0.7957], ["O", "1a", 0.0544, 0.1662, 0.2788], ["O", "1a", 0.2235, 0.4902, 0.548], ["O", "1a", 0.3895, 0.7348, 0.1248], ["O", "1a", 0.4248, 0.9717, 0.7242], ["O", "1a", 0.5731, 0.0855, 0.2925], ["O", "1a", 0.6477, 0.3435, 0.8847], ["O", "1a", 0.7289, 0.5792, 0.4826], ["O", "1a", 0.9488, 0.935, 0.6652], ["O", "1a", 0.9968, 0.6279, 0.0086]], "relaxed_in": "r²SCAN", "starting_structure": "a calculated one from the Materials Project"}, "ground_state": {"method": "r²SCAN", "program": "dft", "energy_above_hull_meV_per_atom": 83, "magnetic_order": "ferromagnetic", "kind_of_order_is_decided_in_this_method": false}, "notes_on_the_results": {"notes": ["Those differ slightly, which adds to the error of any difference between the runs, and can by itself fail a check.", "The field's first k-mesh was too coarse, so HSE06's response is from a finer one.", "Where the gap without exact exchange is narrow or closed, as it is here, HSE06's electronic permittivity can be far off.", "The remaining notes are on the crystal's structure and ground state.", "The magnetic order is undecided, since the lowest states are too close to rank with confidence.", "The gap depends on the order: in r²SCAN and on the same k-points, another state, with opposed spins and no net moment, has a gap that is 0.12 eV wider.", "In r²SCAN, a gap as narrow as this crystal's is often half the real one, or less."]}, "run_times": {"this_property": ["HSE06 single point (14 atoms, 60 k-points, spin-polarised): 52 s on 16 vCPUs (AMD EPYC).", "HSE06 DFPT permittivity and Born charges with their ground state (14 atoms, 60 k-points, spin-polarised): 34 min on 32 vCPUs (AMD EPYC).", "PBEsol+U single point, 2 runs (14 atoms, spin-polarised): 16 s (75 k-points) and 50 s (252 k-points) on 4 vCPUs.", "PBEsol+U single point with band energies, 2 runs (14 atoms, 252 k-points, spin-polarised): 15 s (bands at 22 k-points) and 36 s (bands at 387 k-points) on 16 vCPUs (AMD EPYC).", "HSE06 DFPT permittivity and Born charges with their ground state (14 atoms, 210 k-points, further k-points of its own for the field's response, spin-polarised): 40 min on 32 vCPUs (Intel Xeon).", "Together these used 40 vCPU-hours."]}}